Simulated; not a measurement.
{"formula": "NaMg4(AsO4)3", "space_group": "I-42d", "property": "electric field gradients and quadrupole couplings", "method": {"name": "r²SCAN", "program": "dft", "known_error": "In our tests on 74 crystals, 83 quadrupole couplings of various elements lay typically 10% from the measured ones, and within 25% four times in five, though small ones can be far off."}, "notes": ["The gradients are for atoms at rest. Vzz is the tensor's principal value of largest size. A coupling is the size of eQVzz/h, for the isotope's tabulated quadrupole moment Q (Stone, IAEA, INDC(NDS)-0833, 2021). A site's number counts its element's sites in the structure's order.", "The remaining notes are on the crystal's structure and ground state.", "The gap in r²SCAN is typically 20 to 30% too narrow, by our tests."], "structure": {"cell": {"a": 6.81, "c": 19.163}, "sites": [["Na", "4a", 0, 0, 0], ["Mg", "8c", 0, 0, 0.2708], ["Mg", "8d", 0.2572, 0.25, 0.125], ["As", "4b", 0, 0, 0.5], ["As", "8d", 0.845, 0.25, 0.125], ["O", "16e", 0.0077, 0.2034, 0.1906], ["O", "16e", 0.0461, 0.224, 0.3491], ["O", "16e", 0.0579, 0.2068, 0.5441]], "relaxed_in": "r²SCAN", "starting_structure": "a measured one from the Crystallography Open Database"}, "values": {"sites": {"Na": {"Vzz_1e21_V_per_m2": 0.62, "asymmetry": 0.0, "isotope": "23Na", "quadrupole_coupling_size_MHz": 1.55, "highest_NQR_line_MHz": 0.777}, "Mg1": {"Vzz_1e21_V_per_m2": 0.49, "asymmetry": 0.23, "isotope": "25Mg", "quadrupole_coupling_size_MHz": 2.35, "highest_NQR_line_MHz": 0.698}, "Mg2": {"Vzz_1e21_V_per_m2": -0.64, "asymmetry": 0.68, "isotope": "25Mg", "quadrupole_coupling_size_MHz": 3.09, "highest_NQR_line_MHz": 0.862}, "As1": {"Vzz_1e21_V_per_m2": 5.77, "asymmetry": 0.0, "Vzz_axis": "along c", "isotope": "75As", "quadrupole_coupling_size_MHz": 43.4, "highest_NQR_line_MHz": 21.7}, "As2": {"Vzz_1e21_V_per_m2": -4.14, "asymmetry": 0.31, "Vzz_axis": "at 31° to its shortest bond (to O)", "isotope": "75As", "quadrupole_coupling_size_MHz": 31.1, "highest_NQR_line_MHz": 15.8}, "O1": {"Vzz_1e21_V_per_m2": 12.6, "asymmetry": 0.28, "isotope": "17O", "quadrupole_coupling_size_MHz": 7.79, "highest_NQR_line_MHz": 2.3}, "O2": {"Vzz_1e21_V_per_m2": 14.5, "asymmetry": 0.15, "isotope": "17O", "quadrupole_coupling_size_MHz": 8.96, "highest_NQR_line_MHz": 2.68}, "O3": {"Vzz_1e21_V_per_m2": 13.5, "asymmetry": 0.26, "isotope": "17O", "quadrupole_coupling_size_MHz": 8.35, "highest_NQR_line_MHz": 2.47}}}, "ground_state": {"method": "r²SCAN", "program": "dft", "energy_above_hull_meV_per_atom": 0, "magnetic_order": "none"}, "notes_on_the_results": {"notes": ["By Löwdin's projections, As1's p orbital along the axis of Vzz holds 0.67 electrons, and the two across it 0.67 each on average; As2's p orbital along the axis of Vzz holds 0.68 electrons, and the two across it 0.67 each on average. These counts move charge from anions to cations, so they compare only between sites with like neighbours, and to about 0.03 electron. In our tests an imbalance of under 0.2 electron followed the gradient poorly."]}, "run_times": {"this_property": ["r²SCAN single point with electric field gradients (40 atoms, 100 k-points): 13 s on 16 vCPUs (AMD EPYC).", "r²SCAN single point (40 atoms, 100 k-points): 23 s on 16 vCPUs (AMD EPYC).", "Together these used 9.6 vCPU-minutes."]}}